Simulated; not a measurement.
{"formula": "Hf2ZrPdCu2Al3", "space_group": "Amm2", "property": "electric field gradients and quadrupole couplings", "method": {"name": "r²SCAN", "program": "our DFT code", "known_error": "In our tests on 74 crystals, 83 quadrupole couplings of various elements lay typically 10% from the measured ones, and within 25% four times in five, though small ones can be far off."}, "notes": ["The gradients are for atoms at rest. Vzz is the tensor's principal value of largest size. A coupling is the size of eQVzz/h, for the isotope's tabulated quadrupole moment Q (Stone, IAEA, INDC(NDS)-0833, 2021). A site's number counts its element's sites in the structure's order.", "Spin–orbit coupling is left out, which can move the gradients at and beside Hf. In our tests it moved some heavy elements' by next to nothing, and Bi's in Bi₂Se₃ by over half.", "The gradient at Pd is what is left of large parts that cancel. In our repeats of gradients over 0.3 × 10²¹ V/m² that passed our other checks, our DFT code's and VASP's sizes differed by over a quarter at 3 of 36 sites of Pd and 12 of 55 of Pt."], "caution": "Some of these results are doubtful; see the notes after them.", "values": {"sites": {"Hf": {"Vzz_1e21_V_per_m2": -18.9, "asymmetry": 0.31, "isotope": "177Hf", "quadrupole_coupling_size_MHz": 1540, "highest_NQR_line_MHz": 327}, "Zr": {"Vzz_1e21_V_per_m2": -7.71, "asymmetry": 0.44, "isotope": "91Zr", "quadrupole_coupling_size_MHz": 32.8, "highest_NQR_line_MHz": 9.5}, "Pd": {"Vzz_1e21_V_per_m2": -5.39, "asymmetry": 0.17, "isotope": "105Pd", "quadrupole_coupling_size_MHz": 86.0, "highest_NQR_line_MHz": 25.6}, "Cu": {"Vzz_1e21_V_per_m2": -3.56, "asymmetry": 0.19, "Vzz_axis": "along a", "isotope": "63Cu", "quadrupole_coupling_size_MHz": 18.9, "highest_NQR_line_MHz": 9.53}, "Al1": {"Vzz_1e21_V_per_m2": -0.71, "asymmetry": 0.74, "isotope": "27Al", "quadrupole_coupling_size_MHz": 2.5, "highest_NQR_line_MHz": 0.69}, "Al2": {"Vzz_1e21_V_per_m2": 0.6, "asymmetry": 0.58, "isotope": "27Al", "quadrupole_coupling_size_MHz": 2.14, "highest_NQR_line_MHz": 0.608}}}, "structure": {"cell": {"a": 4.044, "b": 11.36, "c": 6.51}, "sites": [["Hf", "4d", 0, 0.2117, 0], ["Zr", "2a", 0, 0, 0.3643], ["Pd", "2a", 0, 0, 0.7932], ["Cu", "4e", 0.5, 0.1685, 0.2869], ["Al", "2b", 0.5, 0, 0.0389], ["Al", "4e", 0.5, 0.1245, 0.6624]], "relaxed_in": "r²SCAN", "starting_structure": "a calculated one from the Open Quantum Materials Database"}, "ground_state": {"method": "r²SCAN", "program": "our DFT code", "energy_above_hull_meV_per_atom": 0, "magnetic_order": "none"}, "notes_on_the_results": {"notes": ["By Löwdin's projections, Cu's d orbitals hold 9.61 electrons, and dxy + dx²−y² − (dxz + dyz)/2 − dz² is 0.00, with z along the axis of Vzz. These counts move charge from anions to cations, so they compare only between sites with like neighbours, and to about 0.03 electron. A positive imbalance makes Vzz more positive, but uneven p orbitals, which aren't counted, often outweigh it.", "At Hf, Zr, Pd, Al1 and Al2, a coarser mesh of k-points may change the gradient by up to a quarter, or by 0.04 × 10²¹ V/m² where it is small."]}, "run_times": {"this_property": ["Our DFT code, r²SCAN single point with electric field gradients, 2 runs (9 atoms): 25 s (1,200 k-points) and 51 s (2,560 k-points) on 16 vCPUs (AMD EPYC).", "Our DFT code, r²SCAN single point (9 atoms, 648 k-points): 46 s on 4 vCPUs (AMD EPYC).", "Together these used 23 vCPU-minutes."]}}